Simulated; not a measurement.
{"material": "amorphous SiO₂/largely crystalline HfO₂ with an oxide layer of 75% Ti and 25% Li", "family": "dipole layers between amorphous silica and largely crystalline hafnia", "design": {"dopant": "Li", "codopant": "Ti", "share": 75}, "added_cations_1e14_per_cm2": {"Li": 1.81, "Ti": 5.44}, "method": "Learned potentials made this structure. NEP89 quenched the two films, and PET-MAD relaxed them, and then, with every mass set to 25 u, melted the middle of the stack at 5000 K, held it at 3200 K for 4.5 ps, cooled it to 1400 K in 9 ps and then to 100 K, and relaxed it. r²SCAN at 500 eV (PAW, Γ point, dipole correction) then relaxed it for up to 12 steps, towards 0.12 eV/Å. Atoms tagged 0 stayed where the potentials put them, and those tagged 2 moved as one body. The undoped stacks' and crystalline oxides' values were calculated beforehand in the DFT code, with the same PAW files. A threshold shift is the vacuum step of a blank, which is the same stack with a layer of HfO₂, less this stack's.", "check_against_measurements": "This method missed its check: for six elements, differences between mean shifts were 0.32 V off, where 0.25 was allowed and predicting no change gives 0.44. That supports a large change's direction, and not its size. The other quantities are unchecked. No measured shift was compared for Li. Measured with Ti alone, in other stacks: about +0.25 V for 1 nm of its oxide (Maeng et al., Applied Physics Letters 96, 082905, 2010).", "limits": "There is no silicon channel, gate metal or fixed charge, and the layer was put at the interface by hand. The potentials have no explicit long-range electrostatics. PET-MAD's energies favour large dipoles more than r²SCAN's do, so it probably exaggerates differences between layers. The slab's free faces can set its gap. The melt's height is fixed by an assumed volume for each oxide, which the added thickness mostly repeats.", "note": "This is one small glass. Its step scatters from glass to glass by 0.6 to 1.2 V, depending on the layer, so only the mean of many is a prediction. A state's shares are as the DFT code divides it among the atoms, and another division would give other shares.", "zero_of_the_shifts": "The blank only adds HfO₂ to HfO₂, which should shift nothing, yet its vacuum step lies 0.26 ± 0.05 V from that of the stack with no layer, for an unknown cause. So the zero of these shifts is unsure by about that much, and those from the blank were mostly more negative than the measured ones.", "threshold_shift_of_all_cells_V": {"mean": -0.454, "standard_error": 0.077, "cells": 128, "mean_from_the_stack_with_no_layer": -0.189}, "r2SCAN": {"vacuum_step_hafnia_less_silica_eV": -2.071, "slab_gap_eV": 2.913, "highest_filled_state_shares": {"O": 0.93, "Si": 0.03, "Hf": 0.0, "Ti": 0.01, "Li": 0.03}, "lowest_empty_state_shares": {"O": 0.21, "Si": 0.01, "Hf": 0.03, "Ti": 0.76, "Li": 0.0}, "threshold_shift_V": 0.643, "largest_force_left_eV_per_angstrom": 0.087, "dopants": {"Li": {"effective_coordination_number": 2.6, "oxygen_bond_angstrom": 1.958, "share_of_its_oxygens_on_Si": 0.4, "share_of_its_oxygens_on_Hf": 0.8}, "Ti": {"effective_coordination_number": 4.5, "oxygen_bond_angstrom": 1.892, "share_of_its_oxygens_on_Si": 0.35, "share_of_its_oxygens_on_Hf": 0.69}}, "Si_O_Si_bridges": 42, "oxygens_on_one_Si": 12, "O_O_bonds": 0}, "structure_from_the_learned_potentials": {"cell_angstrom": [10.5, 10.5, 29.0], "elements": "O Si Si Si O O O Si O O O Si Si O Si O Si Si Si O Si O O Si O O O Si Si O O O O O Si O O Si O O Si O O O O Si O O Si O O O O Si O Si O O O Si Si O O Si O O O O O O O O O O O O O O O Hf O O O Hf O O O Hf O O Hf O Hf O O O O Hf O O O Hf O O Hf O O Hf Hf Hf O O O Hf O Hf O O O O O Hf Hf Hf Hf O O O Hf Hf O O Hf O O O Hf Hf Hf O Hf O O O O Ti Ti Ti O O Ti O O Ti O O Li O O O O O O Ti Li", "tags": "001111000001101110010001101001100011101001111100110101001111100011011110122121111112121212212111211222211221211221212212121221111222122211212221111111111111111111111", "positions_angstrom": [[3.377, 3.662, 6.123], [4.443, 4.417, 7.107], [7.204, 6.622, 9.253], [5.81, 2.251, 11.496], [10.402, 5.228, 17.2], [2.336, 8.513, 11.999], [4.053, 10.207, 8.572], [3.452, 9.07, 7.569], [10.32, 10.194, 5.937], [0.429, 7.787, 7.22], [9.6, 4.135, 7.435], [3.871, 8.911, 12.266], [5.19, 10.369, 9.736], [0.727, 4.237, 5.479], [5.14, 0.484, 14.091], [5.686, 1.364, 10.134], [0.915, 7.828, 11.658], [1.226, 7.245, 8.568], [0.24, 4.218, 8.553], [3.208, 5.496, 13.476], [5.361, 7.169, 7.051], [0.87, 9.965, 8.392], [9.397, 2.346, 5.446], [8.334, 6.601, 13.932], [0.78, 1.268, 10.211], [4.699, 8.564, 6.665], [9.482, 1.149, 13.017], [9.644, 3.925, 5.848], [10.428, 0.563, 9.067], [10.327, 8.864, 12.329], [9.128, 10.31, 9.599], [4.219, 6.012, 6.984], [7.773, 5.666, 8.079], [6.551, 6.678, 6.059], [0.951, 2.763, 10.78], [4.536, 3.224, 11.288], [10.284, 3.646, 10.009], [0.819, 9.331, 6.892], [7.094, 3.28, 11.63], [2.749, 7.837, 8.407], [1.814, 3.294, 6.326], [8.199, 7.78, 9.815], [5.737, 1.302, 12.786], [4.413, 1.499, 15.064], [1.614, 6.503, 15.228], [4.304, 5.952, 12.366], [6.019, 4.172, 6.714], [0.948, 5.666, 8.665], [7.934, 9.373, 10.11], [6.591, 9.711, 9.288], [9.992, 1.498, 7.813], [9.819, 6.315, 14.569], [1.41, 1.772, 5.916], [3.73, 4.108, 10.208], [2.364, 9.515, 6.441], [7.235, 5.285, 6.569], [4.662, 7.52, 12.498], [2.249, 3.564, 10.351], [0.724, 7.746, 10.051], [0.064, 2.212, 13.596], [7.0, 4.899, 11.864], [4.112, 3.984, 8.632], [5.928, 7.349, 8.579], [10.37, 1.303, 6.232], [6.795, 5.615, 10.432], [1.1, 2.594, 12.37], [1.483, 3.366, 7.924], [7.783, 9.74, 11.681], [4.528, 9.656, 11.01], [8.227, 5.663, 12.602], [3.811, 5.615, 10.837], [8.346, 4.826, 5.453], [8.097, 9.137, 19.497], [3.243, 5.324, 21.737], [10.242, 0.072, 21.734], [8.482, 1.206, 19.961], [6.742, 7.851, 21.546], [0.985, 3.787, 19.11], [1.566, 9.298, 20.018], [0.026, 7.154, 16.408], [5.509, 9.209, 19.541], [1.637, 1.457, 19.917], [5.047, 6.537, 19.954], [10.243, 3.85, 23.122], [3.184, 7.716, 18.43], [8.491, 2.556, 23.494], [6.463, 2.324, 18.483], [1.492, 1.186, 22.016], [6.321, 10.051, 14.741], [4.992, 7.808, 23.502], [3.243, 3.848, 23.119], [0.919, 1.431, 14.789], [4.994, 1.185, 22.016], [1.494, 6.133, 20.005], [5.678, 5.192, 12.75], [4.005, 9.896, 13.542], [3.241, 2.597, 21.533], [10.173, 8.977, 19.603], [4.579, 1.033, 19.811], [1.496, 4.996, 23.553], [3.242, 0.07, 21.73], [8.492, 6.442, 22.034], [1.492, 2.556, 23.487], [8.84, 3.799, 19.354], [0.135, 0.279, 16.313], [8.493, 10.252, 23.55], [10.243, 5.326, 21.741], [6.794, 0.341, 19.124], [10.241, 9.105, 23.129], [3.455, 9.513, 19.583], [4.841, 4.589, 15.873], [4.992, 2.554, 23.488], [10.235, 2.601, 21.535], [6.014, 6.172, 16.417], [4.993, 4.995, 23.552], [10.176, 5.442, 19.222], [10.233, 7.852, 21.547], [8.49, 7.809, 23.508], [6.462, 7.967, 17.259], [6.741, 2.599, 21.534], [7.277, 6.052, 15.01], [8.492, 1.189, 22.019], [6.804, 3.884, 19.468], [4.995, 6.437, 22.03], [6.744, 3.848, 23.121], [2.936, 2.474, 17.654], [4.197, 7.174, 15.89], [10.475, 2.21, 17.193], [6.776, 7.573, 19.269], [3.242, 9.104, 23.125], [6.744, 5.324, 21.738], [1.494, 10.251, 23.547], [10.229, 2.064, 19.244], [4.991, 10.251, 23.548], [1.49, 7.809, 23.5], [8.494, 4.997, 23.554], [1.378, 3.692, 17.038], [3.301, 5.741, 19.253], [6.743, 9.103, 23.128], [4.346, 3.953, 19.511], [1.493, 6.438, 22.03], [6.743, 0.071, 21.734], [3.24, 7.849, 21.545], [8.452, 6.429, 19.95], [8.159, 8.204, 13.833], [3.09, 8.501, 16.793], [3.322, 5.44, 15.401], [0.846, 5.331, 13.896], [10.224, 3.766, 14.019], [10.456, 7.42, 18.46], [7.524, 9.356, 15.975], [9.106, 10.306, 15.2], [2.75, 5.261, 17.398], [3.303, 2.382, 19.423], [1.267, 8.964, 16.348], [8.879, 8.131, 16.448], [2.767, 2.152, 14.548], [2.062, 3.994, 15.145], [3.508, 10.014, 17.584], [7.28, 0.047, 17.268], [0.803, 6.326, 12.343], [10.278, 0.055, 18.337], [6.633, 5.434, 18.182], [8.966, 9.799, 13.06], [4.744, 2.575, 16.509]]}, "structure_after_r2SCAN": {"cell_angstrom": [10.5, 10.5, 29.0], "elements": "O Si Si Si O O O Si O O O Si Si O Si O Si Si Si O Si O O Si O O O Si Si O O O O O Si O O Si O O Si O O O O Si O O Si O O O O Si O Si O O O Si Si O O Si O O O O O O O O O O O O O O O Hf O O O Hf O O O Hf O O Hf O Hf O O O O Hf O O O Hf O O Hf O O Hf Hf Hf O O O Hf O Hf O O O O O Hf Hf Hf Hf O O O Hf Hf O O Hf O O O Hf Hf Hf O Hf O O O O Ti Ti Ti O O Ti O O Ti O O Li O O O O O O Ti Li", "tags": "001111000001101110010001101001100011101001111100110101001111100011011110122121111112121212212111211222211221211221212212121221111222122211212221111111111111111111111", "positions_angstrom": [[3.377, 3.662, 6.123], [4.443, 4.417, 7.107], [7.189, 6.609, 9.251], [5.761, 2.255, 11.493], [10.12, 5.254, 17.103], [2.239, 8.543, 11.914], [4.053, 10.207, 8.572], [3.452, 9.07, 7.569], [10.32, 10.194, 5.937], [0.429, 7.787, 7.22], [9.6, 4.135, 7.435], [3.771, 8.926, 12.212], [5.19, 10.356, 9.724], [0.727, 4.237, 5.479], [4.925, 0.533, 14.043], [5.667, 1.347, 10.151], [0.806, 7.868, 11.613], [1.226, 7.245, 8.568], [0.24, 4.218, 8.553], [3.08, 5.498, 13.438], [5.361, 7.169, 7.051], [0.87, 9.965, 8.392], [9.397, 2.346, 5.446], [8.138, 6.663, 13.874], [0.764, 1.268, 10.227], [4.699, 8.564, 6.665], [9.343, 1.186, 12.919], [9.644, 3.925, 5.848], [10.428, 0.563, 9.067], [10.217, 8.891, 12.304], [9.131, 10.294, 9.596], [4.219, 6.012, 6.984], [7.773, 5.666, 8.079], [6.551, 6.678, 6.059], [0.914, 2.77, 10.782], [4.502, 3.235, 11.26], [10.258, 3.649, 10.004], [0.819, 9.331, 6.892], [7.038, 3.286, 11.648], [2.749, 7.837, 8.407], [1.814, 3.294, 6.326], [8.166, 7.774, 9.834], [5.644, 1.329, 12.795], [4.171, 1.561, 14.98], [1.406, 6.545, 15.165], [4.195, 5.966, 12.352], [6.019, 4.172, 6.714], [0.948, 5.666, 8.665], [7.908, 9.377, 10.061], [6.586, 9.732, 9.215], [9.992, 1.498, 7.813], [9.62, 6.382, 14.516], [1.41, 1.772, 5.916], [3.69, 4.122, 10.191], [2.364, 9.515, 6.441], [7.235, 5.285, 6.569], [4.526, 7.535, 12.542], [2.221, 3.55, 10.362], [0.643, 7.765, 10.011], [-0.122, 2.259, 13.54], [6.893, 4.903, 11.84], [4.112, 3.984, 8.632], [5.928, 7.349, 8.579], [10.37, 1.303, 6.232], [6.713, 5.593, 10.396], [1.001, 2.628, 12.385], [1.483, 3.366, 7.924], [7.671, 9.78, 11.616], [4.543, 9.596, 10.981], [8.102, 5.707, 12.559], [3.733, 5.633, 10.817], [8.346, 4.826, 5.453], [7.791, 9.154, 19.438], [2.928, 5.335, 21.642], [9.926, 0.084, 21.639], [8.17, 1.224, 19.869], [6.426, 7.862, 21.452], [0.664, 3.796, 19.0], [1.261, 9.309, 19.964], [-0.198, 7.197, 16.345], [5.197, 9.22, 19.452], [1.325, 1.471, 19.82], [4.741, 6.552, 19.86], [9.927, 3.861, 23.028], [2.864, 7.748, 18.338], [8.175, 2.567, 23.399], [6.137, 2.354, 18.406], [1.177, 1.198, 21.922], [6.042, 10.056, 14.735], [4.676, 7.82, 23.408], [2.928, 3.86, 23.025], [0.7, 1.493, 14.77], [4.678, 1.197, 21.922], [1.19, 6.129, 19.911], [5.571, 5.203, 12.722], [3.803, 9.969, 13.446], [2.925, 2.609, 21.438], [9.872, 9.008, 19.518], [4.26, 1.048, 19.723], [1.181, 5.008, 23.459], [2.927, 0.082, 21.636], [8.177, 6.453, 21.939], [1.176, 2.567, 23.393], [8.529, 3.813, 19.252], [-0.141, 0.311, 16.23], [8.177, 10.264, 23.456], [9.928, 5.337, 21.646], [6.486, 0.359, 19.043], [9.926, 9.117, 23.034], [3.146, 9.535, 19.496], [4.619, 4.624, 15.833], [4.677, 2.566, 23.394], [9.919, 2.612, 21.441], [5.786, 6.214, 16.326], [4.677, 5.006, 23.458], [9.872, 5.457, 19.119], [9.918, 7.864, 21.453], [8.174, 7.821, 23.414], [6.246, 8.002, 17.177], [6.426, 2.61, 21.439], [7.091, 6.1, 14.954], [8.176, 1.2, 21.924], [6.505, 3.909, 19.378], [4.679, 6.449, 21.936], [6.428, 3.859, 23.027], [2.615, 2.481, 17.557], [3.96, 7.192, 15.852], [10.152, 2.237, 17.103], [6.477, 7.592, 19.191], [2.927, 9.116, 23.031], [6.429, 5.336, 21.644], [1.178, 10.262, 23.453], [9.914, 2.081, 19.142], [4.676, 10.262, 23.454], [1.174, 7.821, 23.406], [8.179, 5.008, 23.46], [1.06, 3.704, 16.924], [2.996, 5.765, 19.158], [6.427, 9.115, 23.034], [4.018, 3.971, 19.417], [1.177, 6.45, 21.936], [6.428, 0.082, 21.639], [2.925, 7.86, 21.451], [8.142, 6.433, 19.862], [7.959, 8.258, 13.752], [2.828, 8.535, 16.696], [3.096, 5.454, 15.344], [0.619, 5.377, 13.839], [9.993, 3.804, 13.944], [10.16, 7.442, 18.391], [7.283, 9.398, 15.925], [8.845, 10.386, 15.097], [2.458, 5.258, 17.322], [2.989, 2.404, 19.319], [1.012, 9.007, 16.261], [8.688, 8.223, 16.354], [2.546, 2.217, 14.399], [1.812, 4.047, 15.058], [3.25, 10.036, 17.496], [7.054, 0.096, 17.215], [0.67, 6.376, 12.303], [9.991, 0.071, 18.25], [6.339, 5.465, 18.102], [8.828, 9.833, 12.997], [4.512, 2.626, 16.436]]}, "run_times": ["melt and quench of 2 cells with the learned potential PET-MAD, 64 runs (165 atoms): 2,270 to 5,485 s each on 4 vCPUs (AMD EPYC, Intel Xeon).", "r²SCAN relaxation, 128 runs (165 atoms): 124 to 843 s each on 16 vCPUs (AMD EPYC, Intel Xeon).", "HSE06 single point, 4 runs (165 atoms): 485 to 1,230 s each on 16 vCPUs (AMD EPYC, Intel Xeon)."]}